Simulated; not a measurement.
{"formula": "YbTe", "space_group": "Fm-3m", "property": "the optical frequencies, with the atoms that move in each", "method": {"name": "lattice dynamics at Γ, starting from the crystal as relaxed in revPBE", "program": "our DFT code", "run_in": "revPBE", "as_run": ["Our DFT code calculated the vibrations at Γ by perturbation theory in revPBE, for the relaxed crystal."], "in_general": "The harmonic frequencies at the zone centre of the primitive cell are calculated in the ground state's own method and magnetic order, for a metal or an insulator. They leave out the longitudinal shift, anharmonicity and the rest of the zone, so they can't show that a crystal is stable. Against 15 or more crystals' measurements, r²SCAN's and HSE06's highest frequency was typically 2 or 3% off, more if soft. Our DFT code gives the force constants, or VASP the forces on displaced atoms, from which our own scripts take them. The scripts impose the crystal's symmetry and the acoustic sum rule, and find the modes."}, "notes": ["Our DFT code calculated the vibrations at Γ by perturbation theory in revPBE, for the relaxed crystal."], "values": {"lowest_optical_vibration_at_Γ_in_cm⁻¹": 103, "highest_vibration_at_Γ_without_the_longitudinal_shift_in_cm⁻¹": 103}, "structure": {"cell": {"a": 6.383}, "sites": [["Yb", "4a", 0, 0, 0], ["Te", "4b", 0.5, 0.5, 0.5]], "relaxed_in": "revPBE", "starting_structure": "a measured one from the Crystallography Open Database"}, "notes_on_the_results": {"notes": ["Optical vibrations at Γ in cm⁻¹: 103 (×3). Its kinetic energy is 58% Te and 42% Yb.", "Each element's frequency in cm⁻¹, if one of its atoms moved in every primitive cell, all in step, with the other atoms held, as a root mean square over sites and directions: Yb 67 and Te 78. The root mean square of all the frequencies at Γ, with the three acoustic ones as zero, is 73 cm⁻¹."]}, "run_times": {"this_calculation": ["Our DFT code, revPBE DFPT Γ-point phonons with their ground state (2 atoms, 15×15×15 k-mesh): 32 s on 4 vCPUs (Intel Xeon)."]}}